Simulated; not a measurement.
{"formula": "Ag4Zn5", "space_group": "I4/mmm", "property": "Bader charges", "method": {"name": "r²SCAN, with Bader's analysis of the density", "program": "our DFT code", "known_error": "In our tests on over 100 crystals, our DFT code's and VASP's mean charges of an element differed by 0.01 e in the median, and by about 0.3 e at most, in perchlorates, where our DFT code's match a calculation with all the electrons."}, "notes": ["A Bader charge is not an oxidation state: in a salt it's usually smaller, and in an alloy it also counts how the atoms share the space.", "Our own script averages the atoms' charges, and gives any maximum of the density on a bond between two like atoms of a non-metal or metalloid to those atoms.", "Electrons between the atoms, as in an electride, count as an atom's unless the density has a maximum there."], "structure": {"cell": {"a": 8.286, "c": 4.043}, "sites": [["Ag", "8i", 0.3218, 0, 0], ["Zn", "2a", 0, 0, 0], ["Zn", "8h", 0.3362, 0.3362, 0]], "relaxed_in": "r²SCAN", "starting_structure": "a calculated one from the Alexandria database"}, "values": {"mean_charges_e": {"Ag": -0.22, "Zn": 0.18}, "mean_basin_volumes_Å3": {"Ag": 17.6, "Zn": 13.7}}, "ground_state": {"method": "r²SCAN", "program": "our DFT code", "energy_above_hull_meV_per_atom": 26, "magnetic_order": "none"}, "run_times": {"this_property": ["Our DFT code, r²SCAN single point with Bader charges (9 atoms, 648 k-points): 26 s on 4 vCPUs (AMD EPYC)."]}}